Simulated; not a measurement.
{"formula": "Ba3SmInS6", "space_group": "R-3c", "property": "phonon spectrum", "method": {"name": "harmonic phonons by finite displacements in r²SCAN+rVV10", "program": "Our DFT code for the forces and phonopy 4.13 for the interpolation, with our own scripts for the force constants and sums", "known_error": "In our tests of r²SCAN on insulators without moments, the highest optical frequency at Γ, without any longitudinal shift, was typically 1.3% from the measured one (91 crystals) and the entropy at 298 K 1.2% (62), with nine in ten within about 6 and 4%, but one soft polar mode was 30% too low."}, "notes": ["The force constants are from frozen waves at 4 distinct wavevectors, on a superlattice that is at least 16 Å across.", "The LO–TO splitting is from Born charges and ε∞ found by perturbation theory in our DFT code with r²SCAN.", "The sums over the modes are given whether or not the crystal survives to each temperature, and leave out anharmonicity and thermal expansion.", "The sums also lack the part of the 4f electrons that are held in the core.", "An instability between the calculated wavevectors could be missed, as could a weak one to a uniform strain.", "The Debye temperature is that of a Debye spectrum with the same mean frequency, and can lie far from the usual one, which rests on the sound waves.", "The dispersion's lines are in the reciprocal axes of the conventional cell, and run from Γ up to the wave that doubles the primitive cell. A point with * is interpolated, which is least sure for the lowest branches, and can make a real mode imaginary. At ζ = 0 the longitudinal modes have their shift for that direction.", "Wavevectors q are in the reciprocal axes of the conventional cell.", "Our tests of these vibrations against measurement had no crystal with a partly filled 4f shell in the core.", "The remaining notes are on the crystal's structure and ground state.", "Sm is calculated as trivalent, with its 4f electrons held in the core, so their moment and levels are left out. Its PAW file is pslibrary's, regenerated with an added f projector that was set by agreement with VASP.", "Sm's empty 4f level may really lie below the conduction band, and narrow the gap.", "The gap in r²SCAN+rVV10 is usually too narrow, unless a real 4f level lies inside it."], "structure": {"cell": {"a": 12.119, "c": 13.909}, "sites": [["Ba", "18e", 0.38, 0, 0.25], ["Sm", "6a", 0, 0, 0.25], ["In", "6b", 0, 0, 0], ["S", "36f", 0.0271, 0.1847, 0.3847]], "relaxed_in": "r²SCAN+rVV10", "starting_structure": "a measured one from the Crystallography Open Database"}, "values": {"has_imaginary_modes": false, "highest_frequency_cm-1": 314, "optical_frequencies_at_gamma_cm-1": [61, 61, 70, 71, 76, 76, 77, 77, 78, 81, 81, 85, 88, 89, 89, 90, 94, 94, 107, 107, 114, 114, 119, 119, 126, 131, 134, 135, 140, 152, 153, 157, 157, 168, 168, 171, 171, 178, 182, 182, 194, 194, 220, 220, 221, 221, 231, 231, 233, 240, 240, 244, 244, 244, 258, 258, 265, 265, 269, 273, 296, 305, 314], "frequencies_at_zone_boundary_cm-1": {"q = (1/2, 0, 1/2)": [43, 43, 49, 49, 69, 69, 73, 73, 76, 76, 80, 80, 84, 84, 85, 85, 87, 87, 90, 90, 94, 94, 105, 105, 114, 114, 121, 121, 129, 129, 144, 144, 153, 153, 164, 164, 168, 168, 169, 169, 178, 178, 197, 197, 202, 202, 217, 217, 230, 230, 238, 238, 240, 240, 246, 246, 254, 254, 266, 266, 286, 286, 290, 290, 309, 309], "q = (0, 1/2, 1)": [52, 53, 54, 63, 63, 64, 68, 69, 76, 77, 80, 81, 83, 83, 86, 86, 87, 88, 89, 94, 101, 104, 104, 108, 112, 113, 121, 121, 122, 128, 128, 147, 152, 152, 153, 157, 163, 171, 174, 177, 181, 181, 185, 192, 195, 209, 210, 216, 222, 228, 232, 233, 239, 243, 245, 250, 264, 268, 271, 271, 275, 286, 290, 296, 303, 312], "q = (0, 0, 3/2)": [64, 64, 64, 64, 70, 70, 73, 73, 73, 73, 74, 74, 80, 80, 80, 80, 90, 90, 93, 93, 93, 93, 113, 113, 113, 113, 114, 114, 120, 120, 150, 150, 158, 158, 159, 159, 159, 159, 176, 176, 176, 176, 199, 199, 199, 199, 207, 207, 220, 220, 220, 220, 243, 243, 243, 243, 278, 278, 279, 279, 279, 279, 290, 290, 305, 305]}, "dispersion_cm-1": {"(ζ, 0, 0)": {"ζ = 0": [0, 0, 0, 61, 61, 70, 71, 76, 76, 77, 77, 78, 81, 81, 85, 88, 89, 89, 90, 93, 95, 107, 108, 114, 114, 119, 126, 130, 131, 134, 135, 140, 152, 153, 157, 157, 168, 169, 171, 178, 182, 182, 192, 194, 194, 220, 220, 221, 221, 231, 233, 240, 240, 244, 244, 244, 254, 258, 258, 265, 269, 273, 296, 305, 305, 314], "ζ = 3/4*": [50, 53, 54, 58, 68, 69, 71, 72, 72, 76, 77, 79, 80, 84, 84, 85, 88, 91, 91, 94, 98, 100, 101, 112, 114, 116, 120, 120, 123, 125, 132, 149, 151, 153, 154, 158, 165, 166, 174, 177, 182, 184, 186, 190, 192, 210, 210, 214, 223, 229, 229, 236, 237, 242, 248, 248, 263, 265, 270, 272, 285, 286, 293, 295, 299, 312], "ζ = 3/2": [52, 53, 54, 63, 63, 64, 68, 69, 76, 77, 80, 81, 83, 83, 86, 86, 87, 88, 89, 94, 101, 104, 104, 108, 112, 113, 121, 121, 122, 128, 128, 147, 152, 152, 153, 157, 163, 171, 174, 177, 181, 181, 185, 192, 195, 209, 210, 216, 222, 228, 232, 233, 239, 243, 245, 250, 264, 268, 271, 271, 275, 286, 290, 296, 303, 312]}, "(ζ, ζ, 0)": {"ζ = 0": [0, 0, 0, 61, 61, 70, 71, 76, 76, 77, 77, 78, 81, 81, 85, 88, 89, 89, 90, 93, 95, 107, 108, 114, 114, 119, 126, 130, 131, 134, 135, 140, 152, 153, 157, 157, 168, 169, 171, 178, 182, 182, 192, 194, 194, 220, 220, 221, 221, 231, 233, 240, 240, 244, 244, 244, 254, 258, 258, 265, 269, 273, 296, 305, 305, 314], "ζ = 1/3*": [41, 43, 57, 58, 64, 66, 72, 72, 75, 77, 77, 81, 81, 82, 83, 86, 86, 89, 94, 94, 98, 101, 102, 109, 111, 118, 123, 126, 126, 129, 130, 147, 148, 153, 154, 156, 164, 171, 171, 177, 182, 184, 186, 193, 195, 211, 211, 218, 223, 229, 232, 236, 240, 244, 244, 250, 257, 262, 269, 270, 275, 284, 294, 296, 303, 313], "ζ = 1/2": [52, 53, 54, 63, 63, 64, 68, 69, 76, 77, 80, 81, 83, 83, 86, 86, 87, 88, 89, 94, 101, 104, 104, 108, 112, 113, 121, 121, 122, 128, 128, 147, 152, 152, 153, 157, 163, 171, 174, 177, 181, 181, 185, 192, 195, 209, 210, 216, 222, 228, 232, 233, 239, 243, 245, 250, 264, 268, 271, 271, 275, 286, 290, 296, 303, 312]}, "(0, 0, ζ)": {"ζ = 0": [0, 0, 0, 61, 61, 70, 71, 76, 76, 77, 77, 78, 81, 81, 85, 88, 89, 89, 90, 93, 93, 107, 107, 114, 114, 119, 119, 126, 131, 135, 135, 140, 153, 156, 157, 157, 168, 168, 171, 171, 182, 182, 194, 194, 220, 220, 221, 221, 231, 231, 233, 240, 240, 244, 244, 244, 258, 258, 265, 265, 269, 273, 296, 296, 305, 314], "ζ = 3/4*": [41, 41, 62, 62, 66, 69, 69, 70, 75, 75, 76, 79, 81, 81, 83, 86, 89, 89, 92, 92, 99, 103, 103, 110, 110, 115, 118, 118, 123, 124, 141, 150, 152, 156, 156, 162, 164, 164, 174, 174, 180, 180, 186, 196, 196, 204, 204, 224, 224, 230, 230, 235, 235, 250, 250, 253, 258, 258, 266, 281, 281, 286, 288, 293, 305, 312], "ζ = 3/2": [64, 64, 64, 64, 70, 70, 73, 73, 73, 73, 74, 74, 80, 80, 80, 80, 90, 90, 93, 93, 93, 93, 113, 113, 113, 113, 114, 114, 120, 120, 150, 150, 158, 158, 159, 159, 159, 159, 176, 176, 176, 176, 199, 199, 199, 199, 207, 207, 220, 220, 220, 220, 243, 243, 243, 243, 278, 278, 279, 279, 279, 279, 290, 290, 305, 305]}}, "density_of_states": {"bin_width_cm-1": 20, "percent_of_modes": [0, 1, 4, 12, 15, 8, 6, 7, 8, 5, 5, 8, 6, 6, 5, 3]}, "mean_frequency_cm-1": 159, "mean_frequency_by_element_cm-1": {"Ba": 87, "Sm": 112, "In": 125, "S": 208}, "debye_temperature_of_the_mean_frequency_K": 305, "widest_gap_cm-1": 0, "zero_point_energy_meV_per_atom": 29.6, "vibrational_free_energy_meV_per_atom": {"50 K": 29, "100 K": 24, "200 K": 4, "298 K": -28, "600 K": -169, "1000 K": -415}, "vibrational_entropy_J_per_K_mol_atoms": {"50 K": 4.4, "100 K": 12.9, "200 K": 26.5, "298 K": 35.6, "600 K": 52.5, "1000 K": 65.1}, "isochoric_heat_capacity_J_per_K_mol_atoms": {"50 K": 8.3, "100 K": 16.4, "200 K": 22.0, "298 K": 23.5, "600 K": 24.6, "1000 K": 24.8}, "isochoric_specific_heat_at_298_K_J_per_g_K": 0.298, "mean_on_site_force_constant_N_per_m": {"Ba": 69, "Sm": 141, "In": 127, "S": 89}, "rms_displacement_along_one_axis_at_298_K_Å": {"Ba": 0.098, "Sm": 0.087, "In": 0.088, "S": 0.098}, "rms_displacement_along_one_axis_at_0_K_Å": {"Ba": 0.039, "Sm": 0.035, "In": 0.038, "S": 0.054}, "rms_displacement_by_axis_at_298_K_Å": {"Ba": {"c": 0.099, "perpendicular to c": 0.098}, "Sm": {"c": 0.078, "perpendicular to c": 0.091}, "In": {"c": 0.079, "perpendicular to c": 0.092}, "S": {"c": 0.092, "perpendicular to c": 0.1}}}, "ground_state": {"method": "r²SCAN+rVV10", "program": "our DFT code", "energy_above_hull_meV_per_atom": 0, "magnetic_order_without_4f_moments": "none"}, "notes_on_the_results": {"notes": ["The optical frequencies at Γ are without the shift of the longitudinal modes, which takes none above the highest.", "The zone's boundary is listed only where a wave doubles the cell. The softest mode there has 51% of its kinetic energy on Ba, 20% on Sm and 19% on S, and moves the atoms mostly perpendicular to c.", "The spectrum has no gap wider than 6 cm⁻¹."]}, "run_times": {"this_property": ["Our DFT code, r²SCAN+rVV10 single point (22 atoms, 32 k-points): 29 s on 4 vCPUs (AMD EPYC).", "Our DFT code, r²SCAN+rVV10 single point, 56 runs: from 15 s (22 atoms, 32 k-points) to 46 s (44 atoms, 16 k-points) on 16 vCPUs (AMD EPYC), summing to 31 min.", "Our DFT code, r²SCAN DFPT permittivity and Born charges with their ground state (22 atoms, 32 k-points, 144-point k-mesh for the field's response in a reduced basis): 3.9 min on 16 vCPUs (AMD EPYC).", "phonopy, phonon spectrum and thermal properties from given force constants (22 atoms): 4 s on 4 vCPUs (AMD EPYC).", "phonopy, phonon density of states from given force constants (22 atoms): 2 s on 4 vCPUs (AMD EPYC).", "phonopy, phonon dispersion from given force constants (22 atoms): 2 s on 4 vCPUs (AMD EPYC).", "Together these used 9.4 vCPU-hours."]}}